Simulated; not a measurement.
{"formula": "RbKGeS3", "space_group": "C2/m", "property": "spin–orbit splittings at the band edges", "method": {"name": "r²SCAN with spin–orbit coupling", "program": "dft", "known_error": "In our tests on 11 semiconductors with no atom heavier than tellurium, r²SCAN's split-off energies were typically 5% under the measured ones (in Carrier and Wei, arXiv:cond-mat/0403409), while its gaps are usually too narrow, and its spin splittings have had only one test against measurement (Sakano et al., arXiv:1205.3005)."}, "notes": ["The bands, and so the gap, were made self-consistent with spin–orbit coupling, with no atom moved.", "The crystal has an inversion, which with time reversal keeps every level twofold, so no band's spins are split.", "Coordinates of k are in the reciprocal axes of the conventional cell.", "The remaining notes are on the crystal's structure and ground state.", "The gap in r²SCAN+rVV10 is typically 20 to 30% too narrow, by our tests."], "structure": {"cell": {"a": 13.224, "b": 6.764, "c": 9.521, "beta": 126.28}, "sites": [["Rb", "4i", 0.1937, 0, 0.8167], ["K", "4i", 0.4177, 0, 0.636], ["Ge", "4i", 0.124, 0, 0.1902], ["S", "4g", 0, 0.2485, 0], ["S", "4i", 0.1192, 0, 0.4124], ["S", "4i", 0.3047, 0, 0.2363]], "relaxed_in": "r²SCAN+rVV10", "starting_structure": "a calculated one, made by putting other elements into a structure from the Materials Project or the Crystallography Open Database and relaxing it with the learned potential PET-OMat"}, "values": {"r²SCAN_gap_without_the_coupling_eV": 2.56, "r²SCAN_gap_with_the_coupling_eV": 2.56, "valence_top_at": "Γ", "conduction_bottom_at": "zone-boundary point k = (1, 0, −0.5)", "valence_spin_splitting_meV": 0, "valence_spin_splitting_coefficient_α_eV_Å": 0, "conduction_spin_splitting_meV": 0, "conduction_spin_splitting_coefficient_α_eV_Å": 0}, "ground_state": {"method": "r²SCAN+rVV10", "program": "dft", "energy_above_hull_meV_per_atom": 0, "magnetic_order": "none"}, "notes_on_the_results": {"notes": ["Without the coupling, neither edge is a threefold level that lies clear of the other bands, so no split-off energy is given."]}, "run_times": {"this_property": ["r²SCAN single point, 2 runs (12 atoms): 13 s (36 k-points) and 25 s (120 k-points) on 4 vCPUs (Intel Xeon).", "r²SCAN single point with band energies (12 atoms, 36 k-points, bands at 69 k-points): 10 s on 16 vCPUs (Intel Xeon).", "r²SCAN single point with band energies (12 atoms, 36 k-points, bands at 11 k-points): 13 s on 4 vCPUs (Intel Xeon).", "r²SCAN+SOC single point with band energies (12 atoms, 36 k-points, with a search for the band edges over many further k-points): 17 s on 16 vCPUs (Intel Xeon).", "Together these used 11 vCPU-minutes."]}}